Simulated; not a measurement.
{"formula": "Rh3Al", "space_group": "P6_3/mmc", "property": "band gap", "method": {"name": "HSE06, without phonons or spin–orbit coupling", "program": "dft", "known_error": "In our tests HSE06 closed several narrow gaps, of up to 0.3 eV, and an optical one of 0.75 eV. A zero can also be false where the real crystal has a lower symmetry."}, "caution": "The crystal's structure or ground state is in some doubt; see the notes after the results.", "values": {"band_gap_eV": 0.0}, "structure": {"cell": {"a": 5.4, "c": 4.33}, "sites": [["Rh", "6h", 0.8327, 0.6654, 0.25], ["Al", "2c", "1/3", "2/3", 0.25]], "relaxed_in": "r²SCAN", "starting_structure": "a calculated one from the Open Quantum Materials Database"}, "ground_state": {"method": "r²SCAN", "program": "dft", "energy_above_hull_meV_per_atom": 82, "band_gap_eV": 0.0, "magnetic_order": "none"}, "notes_on_the_results": {"notes": ["The remaining notes are on the crystal's structure and ground state.", "Another structure of this formula, one built by analogy with a form of Rh₃Ga, in space group I4/mmm, lies 15 meV per atom below the crystal."]}, "run_times": {"this_property": ["HSE06 single point with band energies (8 atoms, 175 k-points, bands at 10 k-points): 58 s on 16 vCPUs (Intel Xeon)."]}}